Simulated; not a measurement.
{"formula": "LiTlGeF6", "space_group": "P312", "property": "band gap", "method": {"name": "HSE06, without phonons or spin–orbit coupling, but for the values that name the coupling", "program": "dft", "known_error": "In our tests on ten halides of Tl or Pb, HSE06 without spin–orbit coupling missed the measured gap by 0.3 eV on average, either way."}, "notes": ["HSE06's band edges were sought on its k-mesh, at points where the ground state's bands lie at or near their edges, and where its own levels pointed to a narrower gap. So a place that symmetry doesn't fix is usually taken from those bands, and is only rough.", "The change that spin–orbit coupling makes to the gap is from HSE06 made self-consistent with it.", "In our tests on five halides of Tl or Pb, HSE06's gap with the coupling was 0.4 to 1.0 eV narrower than the measured one.", "Coordinates of k are in the reciprocal axes of the conventional cell."], "structure": {"cell": {"a": 5.125, "c": 6.082}, "sites": [["Li", "1a", 0, 0, 0], ["Tl", "1d", "1/3", "2/3", 0.5], ["Ge", "1e", "2/3", "1/3", 0], ["F", "6l", 0.3654, 0.0576, 0.8302]], "relaxed_in": "r²SCAN", "starting_structure": "a calculated one from the Alexandria database"}, "values": {"band_gap_eV": 6.22, "gap_type": "indirect", "valence_top_at": "near k = (0.33, 0.33, 0.2)", "conduction_bottom_at": "M", "least_direct_gap_eV": 6.44, "least_direct_gap_at": "M", "band_gap_with_spin_orbit_eV": 6.0, "least_direct_gap_with_spin_orbit_eV": 6.12}, "ground_state": {"method": "r²SCAN", "program": "dft", "energy_above_hull_meV_per_atom": 17, "band_gap_eV": 5.47, "band_gap_with_spin_orbit_eV": 5.23, "magnetic_order": "none"}, "run_times": {"this_property": ["HSE06 single point with band energies, 2 runs (9 atoms, 48 k-points): 13 s (bands at 3 k-points) and 13 s (bands at 2 k-points) on 16 vCPUs (AMD EPYC).", "HSE06+SOC single point with band energies (9 atoms, 48 k-points, bands at 2 k-points): 1.7 min on 16 vCPUs (AMD EPYC).", "Together these used 34 vCPU-minutes."]}}